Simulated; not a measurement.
{"formula": "BiCuOSe", "space_group": "P4/nmm", "property": "the elastic constants, and the bulk, shear and Young's moduli", "method": {"name": "small strains, starting from the crystal as relaxed in optB88-vdW", "program": "VASP 6.6.1", "run_in": "optB88-vdW", "as_run": ["VASP strained the relaxed crystal, in optB88-vdW."], "in_general": "The cell is strained slightly along each independent direction, its atoms are relaxed, and the elastic constants are read from the stresses, in the ground state's own method and magnetic order. The moduli are Hill's means for a dense polycrystal at 0 K. They say how a perfect crystal gives at first, and nothing of when it yields or breaks. Our DFT code, VASP or ABINIT gives the forces and stresses, and our own scripts fit the constants to them. Outside our DFT code they also relax the atoms, and they correct VASP's stress for its cutoff."}, "notes": ["VASP strained the relaxed crystal, in optB88-vdW."], "values": {"bulk_modulus_in_GPa": 79, "shear_modulus_in_GPa": 31, "Young's_modulus_in_GPa": 81}, "structure": {"origin_choice": 2, "cell": {"a": 3.951, "c": 9.096}, "sites": [["Bi", "2c", 0.25, 0.25, 0.3605], ["Cu", "2a", 0.75, 0.25, 0], ["O", "2b", 0.75, 0.25, 0.5], ["Se", "2c", 0.25, 0.25, 0.8249]], "relaxed_in": "optB88-vdW", "starting_structure": "a calculated one from the Materials Project"}, "notes_on_the_results": {"notes": ["Elastic constants in GPa (atoms relaxed under strains of about 1%, x along a and y in the plane of a and b): C₁₁ = 141, C₁₂ = 61.4, C₁₃ = 57.3, C₃₃ = 95.0, C₄₄ = 25.4, C₆₆ = 39.6.", "A polycrystal, by Hill's mean: bulk modulus 79.2 GPa, shear modulus 30.6 GPa, Young's modulus 81.3 GPa, Poisson's ratio 0.33."]}, "run_times": {"this_calculation": ["The learned potential PET-OMat, finite-difference Hessian to precondition DFT's relaxation, 5 runs (8 atoms): 8 to 10 s each on 4 vCPUs (Intel Xeon), summing to 46 s.", "VASP, optB88-vdW relaxation in a fixed cell for the elastic constants, 5 runs (8 atoms, 2,312 k-points): from 8.9 min (2 steps) to 48 min (3 steps) on 16 vCPUs, summing to 1.9 h.", "VASP, optB88-vdW single point for the elastic constants (8 atoms, 2,312 k-points): 3.8 min on 16 vCPUs (AMD EPYC).", "Together these used 32 vCPU-hours."]}}